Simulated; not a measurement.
{"formula": "AgMgCl4", "space_group": "P2_1/c", "property": "effective masses", "method": {"name": "r²SCAN+rVV10 without spin–orbit coupling or phonons, as the bare bands' conductivity masses, averaged over each edge's carriers at 300 K", "program": "The DFT code and BoltzTraP2 26.3.1"}, "notes": ["The layers lie in the ab plane.", "A carrier's mass is the harmonic mean over directions.", "The distance to the next band is the least at one k-point, among the states within 0.1 eV of the edge.", "The moments are held in their order, which a real crystal may have lost at 300 K. Another order, even of nearly the same energy, can halve or double a heavy mass.", "The remaining notes are on the crystal's structure and ground state.", "Without a U, the gap in r²SCAN+rVV10 of a compound with moments on an open d shell can be several times too narrow.", "r²SCAN+rVV10 can choose the wrong magnetic order, or give one to a crystal that really has none."], "caution": "Some of these results are doubtful; see the notes after them.", "structure": {"cell": {"a": 6.329, "b": 3.728, "c": 13.366, "beta": 119.97}, "sites": [["Ag", "2a", 0, 0, 0], ["Mg", "2d", 0.5, 0, 0.5], ["Cl", "4e", 0.0546, 0.0674, 0.3741], ["Cl", "4e", 0.4569, 0.501, 0.6179]], "relaxed_in": "r²SCAN+rVV10", "starting_structure": "a calculated one from the Alexandria database"}, "values": {"electron_mass_mₑ": 10, "electron_masses_by_direction_mₑ": {"at 11° from [10−1]": 7.0, "along b": 12, "at 30° from the normal to the bc plane": 15}, "electron_mass_within_layers_mₑ": 9.6, "electron_density_of_states_mass_mₑ": 10, "effective_density_of_conduction_states_at_300_K_per_cm3": 8.2e+20, "distance_to_the_next_conduction_band_of_its_spin_eV": 0.0, "hole_mass_mₑ": 4.1, "hole_masses_by_direction_mₑ": {"along a": 2.9, "along b": 3.1, "normal to the ab plane": 16}, "hole_mass_within_layers_mₑ": 3.0, "hole_density_of_states_mass_mₑ": 5.4, "effective_density_of_valence_states_at_300_K_per_cm3": 3.2e+20, "distance_to_the_next_valence_band_of_its_spin_eV": 0.0}, "ground_state": {"method": "r²SCAN+rVV10", "program": "dft", "energy_above_hull_meV_per_atom": 27, "magnetic_order": "antiferromagnetic"}, "notes_on_the_results": {"notes": ["The gap of these bands, 0.51 eV, is well under HSE06's, 1.46, so their edges may be other states than the real ones, or have other shapes.", "The magnetic cell is twice as large as the crystal's primitive cell. That folds the bands, so the next band can be the same one, brought from another wavevector."], "on_the_method": {"known_error": "We have no test on magnets or on bands as narrow as its electrons' and holes', whose masses depend strongly on the functional, and whose real carriers often hop as small polarons."}}, "run_times": {"this_property": ["r²SCAN+rVV10 single point with band energies, 6 runs (24 atoms, 84 k-points, spin-polarised): from 20 s (bands at 1 k-point) to 1.7 min (bands at 320 k-points) on 16 vCPUs, summing to 6.0 min.", "BoltzTraP2, band interpolation and Boltzmann transport (24 atoms, 16 bands, 512 irreducible k-points): 7 s on 4 vCPUs (AMD EPYC).", "Together these used 97 vCPU-minutes."]}}